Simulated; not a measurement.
{"formula": "Sr2PtGa3", "space_group": "Fmmm", "property": "electric field gradients and quadrupole couplings", "method": {"name": "r²SCAN", "program": "dft", "known_error": "These runs use's own PAW data, which differ from the ground state's."}, "notes": ["The gradients are for atoms at rest. Vzz is the tensor's principal value of largest size. A coupling is the size of eQVzz/h, for the isotope's tabulated quadrupole moment Q (Stone, IAEA, INDC(NDS)-0833, 2021). A site's number counts its element's sites in the structure's order.", "Spin–orbit coupling is left out, which can move the gradients at and beside Pt. In our tests it moved some heavy elements' by next to nothing, and Bi's in Bi₂Se₃ by over half.", "We haven't compared a gradient at Pt with measurement, so the known error doesn't cover it."], "caution": "Some of these results are doubtful; see the notes after them.", "values": {"sites": {"Sr1": {"Vzz_1e21_V_per_m2": -3.83, "asymmetry": 0.2, "isotope": "87Sr", "quadrupole_coupling_size_MHz": 28.3, "highest_NQR_line_MHz": 4.7}, "Sr2": {"Vzz_1e21_V_per_m2": -2.58, "asymmetry": 0.73, "isotope": "87Sr", "quadrupole_coupling_size_MHz": 19.1, "highest_NQR_line_MHz": 3.03}, "Pt": {"Vzz_1e21_V_per_m2": 32.3, "asymmetry": 0.14, "Vzz_axis": "along b"}, "Ga1": {"Vzz_1e21_V_per_m2": 4.94, "asymmetry": 0.61, "isotope": "69Ga", "quadrupole_coupling_size_MHz": 20.4, "highest_NQR_line_MHz": 10.8}, "Ga2": {"Vzz_1e21_V_per_m2": 6.25, "asymmetry": 0.83, "isotope": "69Ga", "quadrupole_coupling_size_MHz": 25.8, "highest_NQR_line_MHz": 14.3}}}, "structure": {"cell": {"a": 8.775, "b": 9.172, "c": 14.95}, "sites": [["Sr", "8f", 0.25, 0.25, 0.25], ["Sr", "8h", 0, 0.2355, 0], ["Pt", "8i", 0, 0, 0.1647], ["Ga", "8i", 0, 0, 0.3312], ["Ga", "16n", 0.2512, 0, 0.0852]], "relaxed_in": "r²SCAN", "starting_structure": "a calculated one from the Alexandria database"}, "ground_state": {"method": "r²SCAN", "program": "dft", "energy_above_hull_meV_per_atom": 58, "magnetic_order": "none"}, "notes_on_the_results": {"notes": ["By Löwdin's projections in the DFT code, Pt's d orbitals hold 9.08 electrons, and dxy + dx²−y² − (dxz + dyz)/2 − dz² is −0.15, with z along the axis of Vzz. These counts move charge from anions to cations, so they compare only between sites with like neighbours, and to about 0.03 electron. A positive imbalance makes Vzz more positive, but uneven p orbitals, which aren't counted, often outweigh it.", "The gradient at Pt is what is left of large parts that cancel.", "At Sr1, Sr2, Ga1 and Ga2, a coarser mesh of k-points may change the gradient by up to a quarter, or by 0.04 × 10²¹ V/m² where it is small.", "Where the asymmetry is near 1, Vzz's sign and axis say little.", "The remaining notes are on the crystal's structure and ground state.", "Another structure of this formula, one from Alexandria in space group Pmm2, lies 17 meV per atom below the crystal."]}, "run_times": {"this_property": ["r²SCAN single point with electric field gradients (12 atoms, 600 k-points): 85 s on 4 vCPUs (Intel Xeon).", "r²SCAN single point with electric field gradients on a coarser k-mesh as a check (12 atoms, 288 k-points): 40 s on 4 vCPUs (Intel Xeon).", "r²SCAN single point (12 atoms, 288 k-points): 18 s on 16 vCPUs (Intel Xeon).", "Together these used 13 vCPU-minutes."]}}